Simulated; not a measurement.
{"formula": "RbFeMo2O8", "space_group": "P-3m1", "property": "the optical frequencies, with the atoms that move in each", "method": {"name": "lattice dynamics at Γ, starting from the crystal as relaxed in vdW-DF3-opt2", "program": "VASP 6.6.1", "run_in": "vdW-DF3-opt2", "as_run": ["VASP calculated the vibrations at Γ from displacements in vdW-DF3-opt2, for the relaxed crystal, in its magnetic order and averaged over that order's domains."], "in_general": "The harmonic frequencies at the zone centre of the primitive cell are calculated in the ground state's own method and magnetic order, for a metal or an insulator. They leave out the longitudinal shift, anharmonicity and the rest of the zone, so they can't show that a crystal is stable. Against 15 or more crystals' measurements, r²SCAN's and HSE06's highest frequency was typically 2 or 3% off, more if soft. Our DFT code gives the force constants, or VASP the forces on displaced atoms, from which our own scripts take them. The scripts impose the crystal's symmetry and the acoustic sum rule, and find the modes."}, "notes": ["VASP calculated the vibrations at Γ from displacements in vdW-DF3-opt2, for the relaxed crystal, in its magnetic order and averaged over that order's domains."], "caution": "Some of these results are doubtful; see the notes after them.", "structure": {"cell": {"a": 5.71, "c": 7.345}, "sites": [["Rb", "1a", 0, 0, 0], ["Fe", "1b", 0, 0, 0.5], ["Mo", "2d", "1/3", "2/3", 0.2627], ["O", "2d", "1/3", "2/3", 0.0265], ["O", "6i", 0.1616, 0.8384, 0.339]], "relaxed_in": "vdW-DF3-opt2", "starting_structure": "a calculated one from the Materials Project"}, "values": {"lowest_optical_vibration_at_Γ_in_cm⁻¹": -42, "highest_vibration_at_Γ_without_the_longitudinal_shift_in_cm⁻¹": 933}, "notes_on_the_results": {"notes": ["Optical vibrations at Γ in cm⁻¹, each with the element that has the largest share of its kinetic energy: 42i (100% O), 65 (×2, 76% Rb), 65 (×2, 72% O), 118 (80% Rb), 119 (100% O), 141 (×2, 71% O), 142 (×2, 91% O), 149 (76% Mo), 209 (×2, 76% Fe), 252 (57% Fe), 283 (×2, 96% O), 324 (×2, 92% O), 330 (×2, 87% O), 341 (65% O), 347 (95% O), 348 (×2, 74% O), 731 (×2, 78% O), 760 (×2, 79% O), 849 (83% O), 913 (81% O), 929 (97% O), 933 (100% O). In a polar crystal these are the transverse frequencies.", "An imaginary frequency means that in vdW-DF3-opt2 the crystal would distort along that vibration. Moving the atoms along the vibration at 42i cm⁻¹ would lower the space group to P-3.", "By site, the lowest vibration's kinetic energy is 100% O2.", "With an imaginary vibration, no element's frequency in step with its copies is given, nor the root mean square of all."], "on_the_method": {"caveats": ["An imaginary frequency means that in vdW-DF3-opt2 the crystal would distort along that vibration."]}}, "run_times": {"this_calculation": ["VASP, vdW-DF3-opt2 forces in one displaced cell for Γ phonons, 22 runs (24 atoms, 72 k-points, spin-polarised): 15 to 38 min each on 16 vCPUs, summing to 9.5 h."]}}